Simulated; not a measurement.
{"formula": "Mg17Al11Si", "space_group": "Cm", "property": "relaxed structure and formation energy", "method": {"name": "r²SCAN", "program": "dft", "known_error": "On alloys and other crystals with few anions or none in our tests, it missed measured formation enthalpies by 0.05 eV per atom and volumes by 1.5% on average. Its competing phases and elements may have used any of our builds. Put on one zero, their energies agreed within 0.13 meV per atom in nine of ten, but about one magnetic run in fifty ended in another state."}, "notes": ["A learned potential took the relaxation's first steps, and DFT finished it. No distortion of lower symmetry was looked for, except any that an order of spins or orbitals brings, so the crystal may be unstable against one.", "The hull is built from a list of measured and predicted phases of these elements, in the same method. Most of those were relaxed by a learned potential and then loosely by DFT, which in a few left the potential's cell as it was.", "The states at the Fermi level are averaged over about 0.1 eV.", "A label such as Mg1 counts that element's sites, in the structure's order.", "The formation energy is relative to hcp Mg, fcc Al and diamond Si.", "Our list of phases has no other structure of this formula, so none was compared.", "The relaxed crystal is itself among the listed phases, one from the Materials Project."], "values": {"formation_energy_eV_per_atom": -0.009, "energy_above_hull_meV_per_atom": 28, "cohesive_energy_eV_per_atom": 2.54, "band_gap_eV": 0.0, "states_at_fermi_level_per_eV_per_atom": 0.32, "unenhanced_sommerfeld_coefficient_mJ_per_K2_per_mol_of_atoms": 0.75, "density_g_per_cm3": 2.16, "volume_Å3_per_atom": 19.6, "magnetic_order": "none", "dimensions_of_bonding": 3, "is_polar": true, "nearest_neighbours_Å": {"Al–Si": 2.61, "Al–Al": 2.67, "Mg–Si": 2.84, "Mg–Al": 2.86, "Mg–Mg": 3.02}, "neighbours": {"Mg1": "4 Mg (1 at 3.09, 1 at 3.11 and 2 at 3.14 Å), 11 Al at 3.15 to 3.18 Å and 1 Si at 3.18 Å", "Mg2": "7 Mg (4 at 3.02 to 3.09 and 3 at 3.51 Å), 6 Al (4 at 3.06 and 2 at 3.08 Å) and 1 Si at 3.52 Å", "Mg3, Mg6 and Mg11": "5 Al at 2.87 to 3.19 Å and 8 Mg at 3.02 to 3.52 Å", "Mg4": "7 Mg (4 at 3.02 to 3.11 and 3 at 3.50 to 3.52 Å) and 6 Al (2 at 3.06, 2 at 3.07 and 2 at 3.09 Å)", "Mg5": "1 Si at 2.84 Å, 4 Al (2 at 2.97 and 2 at 3.16 Å) and 8 Mg at 3.07 to 3.51 Å", "Mg7": "4 Al (1 at 2.86, 2 at 2.94 and 1 at 3.12 Å), 8 Mg at 3.03 to 3.50 Å and 1 Si at 3.20 Å", "Mg8": "5 Al (1 at 2.87, 2 at 2.95 and 2 at 3.16 Å) and 8 Mg (7 at 3.03 to 3.13 and 1 at 3.51 Å)", "Mg9": "7 Mg at 3.02 to 3.50 Å, 5 Al (3 at 3.05 and 2 at 3.08 Å) and 1 Si at 3.08 Å", "Mg10": "4 Al at 2.88 to 3.17 Å, 1 Si at 2.92 Å and 8 Mg at 3.03 to 3.49 Å", "Al1": "1 Si at 2.61 Å, 2 Al at 2.77 Å and 8 Mg at 2.89 to 3.17 Å", "Al2": "2 Al at 2.68 and 2.72 Å, 1 Si at 2.68 Å and 8 Mg at 2.87 to 3.19 Å", "Al3, Al4, Al5 and Al6": "3 Al at 2.67 to 2.77 Å and 8 Mg at 2.86 to 3.18 Å", "Si": "3 Al (1 at 2.61 and 2 at 2.68 Å) and 8 Mg at 2.84 to 3.20 Å [1 more Mg at 3.52 Å]"}, "lowest_mixture_of_other_formulas": [{"formula": "Mg3Al2", "space_group": "P4_132", "share_of_atoms": 0.819, "formation_energy_eV_per_atom": -0.018, "structure_is_from": "OQMD"}, {"formula": "Mg2Si", "space_group": "Fm-3m", "share_of_atoms": 0.103, "formation_energy_eV_per_atom": -0.204, "structure_is_from": "the Materials Project"}, {"formula": "MgAl2", "space_group": "P6_3/mmc", "share_of_atoms": 0.078, "formation_energy_eV_per_atom": -0.012, "structure_is_from": "the Materials Project"}], "energy_above_that_mixture_meV_per_atom": 28}, "structure": {"cell": {"a": 10.453, "b": 14.781, "c": 9.015, "beta": 125.31}, "sites": [["Mg", "2a", 0, 0, 0], ["Mg", "2a", 0.001, 0, 0.6575], ["Mg", "2a", 0.3149, 0, 0.7123], ["Mg", "2a", 0.3436, 0, 0.3443], ["Mg", "2a", 0.6053, 0, 0.2851], ["Mg", "4b", 0.0145, 0.3016, 0.3158], ["Mg", "4b", 0.0384, 0.3556, 0.998], ["Mg", "4b", 0.1968, 0.1984, 0.6822], ["Mg", "4b", 0.3262, 0.3269, 0.9998], ["Mg", "4b", 0.3416, 0.3431, 0.3958], ["Mg", "4b", 0.4452, 0.1574, 0.6035], ["Al", "2a", 0.6371, 0, 0.8303], ["Al", "4b", 0.0883, 0.092, 0.3632], ["Al", "4b", 0.1819, 0.1832, 0.185], ["Al", "4b", 0.2259, 0.4077, 0.6355], ["Al", "4b", 0.2762, 0.0907, 0.0003], ["Al", "4b", 0.4966, 0.3169, 0.813], ["Si", "2a", 0.8172, 0, 0.1846]], "relaxed_in": "r²SCAN", "before_relaxation": {"source": "a calculated one from the Materials Project", "space_group": "Cm", "cell": {"a": 10.528, "b": 14.891, "c": 9.079, "beta": 125.2}, "sites": [["Mg", "2a", 0, 0, 0], ["Mg", "2a", 0.0005, 0, 0.6569], ["Mg", "2a", 0.3146, 0, 0.7135], ["Mg", "2a", 0.3442, 0, 0.3448], ["Mg", "2a", 0.6034, 0, 0.2834], ["Mg", "4b", 0.0145, 0.3011, 0.3158], ["Mg", "4b", 0.0392, 0.3567, 0.9981], ["Mg", "4b", 0.1971, 0.1988, 0.6826], ["Mg", "4b", 0.326, 0.3277, 0.9996], ["Mg", "4b", 0.342, 0.3432, 0.3968], ["Mg", "4b", 0.4448, 0.1579, 0.6025], ["Al", "2a", 0.6366, 0, 0.8292], ["Al", "4b", 0.0875, 0.0916, 0.3632], ["Al", "4b", 0.1819, 0.1831, 0.1842], ["Al", "4b", 0.2262, 0.4079, 0.6355], ["Al", "4b", 0.2757, 0.0901, 0.0007], ["Al", "4b", 0.4973, 0.317, 0.8138], ["Si", "2a", 0.8154, 0, 0.1827]]}}, "notes_on_the_results": {"notes": ["No moments survive from a start with parallel spins."]}, "run_times": {"relaxation_and_ground_state": ["The learned potential PET-MAD, first guess at the structure, which DFT may not use (29 atoms): 14 s on 4 vCPUs (Intel Xeon).", "r²SCAN single point, 3 runs (29 atoms): from 46 s (60 k-points, light settings) to 87 s (60 k-points, spin-polarised, light settings) on 4 vCPUs, summing to 3.0 min.", "r²SCAN single point (29 atoms, 180 k-points): 39 s on 16 vCPUs (Intel Xeon).", "r²SCAN relaxation (29 atoms, 80 k-points, 4 steps): 1.8 min on 4 vCPUs (Intel Xeon 6975P-C).", "r²SCAN relaxation (29 atoms, 180 k-points, 4 steps): 5 s on one H100 GPU.", "r²SCAN single point with band energies (29 atoms, 90 k-points, bands at 174 k-points): 5 s on one H100 GPU.", "Together these used 31 vCPU-minutes and 10 s of an H100."]}}